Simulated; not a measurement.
{"formula": "Ca12Co7ScO24", "space_group": "C2", "property": "refractive index and optical absorption", "method": {"name": "r²SCAN+U by independent particles, moved to HSE06's gap, without excitons, local fields, phonons or spin–orbit coupling", "program": "dft", "known_error": "We have no test on magnets, and in our tests on 54 other crystals with direct gaps over 1.2 eV, it missed the refractive index measured below the gap by 3% on average."}, "notes": ["The onsets share the error of HSE06's gap. In our tests on 44 magnetic insulators of 3d metals, HSE06 missed the measured gap, mostly an edge of absorption, by 0.7 eV on average, and was usually too wide.", "Coordinates of k are in the reciprocal axes of the conventional cell.", "The remaining notes are on the crystal's structure and ground state.", "In our tests on oxides, the gap in r²SCAN with a U missed measured ones by 0.5 eV on average, and was about as often too wide as too narrow.", "r²SCAN+U can choose the wrong magnetic order, or give one to a crystal that really has none."], "caution": "Some of these results are doubtful; see the notes after them.", "structure": {"cell": {"a": 8.717, "b": 9.06, "c": 12.564, "beta": 93.08}, "sites": [["Ca", "2a", 0, 0, 0], ["Ca", "2b", 0, 0.0137, 0.5], ["Ca", "4c", 0.0005, 0.7719, 0.2456], ["Ca", "4c", 0.1783, 0.3206, 0.5685], ["Ca", "4c", 0.1901, 0.3218, 0.0647], ["Ca", "4c", 0.1832, 0.4534, 0.8138], ["Ca", "4c", 0.1871, 0.456, 0.3175], ["Co", "2a", 0, 0.6149, 0], ["Co", "4c", -0.0094, 0.1317, 0.761], ["Co", "4c", 0.2485, 0.6425, 0.1256], ["Co", "4c", 0.2497, 0.1432, 0.3734], ["Sc", "2b", 0, 0.6402, 0.5], ["O", "4c", 0.0576, 0.5453, 0.141], ["O", "4c", 0.0599, 0.54, 0.6496], ["O", "4c", 0.0551, 0.234, 0.8913], ["O", "4c", 0.0653, 0.2445, 0.3977], ["O", "4c", 0.1324, 0.8106, 0.0806], ["O", "4c", 0.1231, 0.8077, 0.5818], ["O", "4c", 0.1271, 0.977, 0.83], ["O", "4c", 0.1189, 0.9855, 0.3231], ["O", "4c", 0.2157, 0.5765, 0.9806], ["O", "4c", 0.2277, 0.5726, 0.4822], ["O", "4c", 0.2223, 0.2072, 0.2288], ["O", "4c", 0.2322, 0.2071, 0.7308]], "relaxed_in": "r²SCAN+U (U = 2.3 eV on Co)", "starting_structure": "a calculated one from the Materials Project"}, "values": {"refractive_index_at_long_wavelengths": 2.15, "electronic_permittivity": 4.64, "refractive_index_at_589_nm": 2.54, "refractive_index_at_589_nm_by_polarisation": {"at 35° from c": 2.35, "along b": 2.47, "at 38° from a": 2.78}, "birefringence_at_long_wavelengths": 0.223, "birefringence_at_589_nm": 0.431, "abbe_number": null, "onset_of_direct_absorption_at_1_per_μm_eV": 2.13, "onset_above_band_gap_eV": 0.03, "onset_of_direct_absorption_at_10_per_μm_eV": 2.84, "direct_absorption_at_589_nm_per_μm": 0, "efficiency_of_an_ideal_solar_cell_0.5_μm_thick_by_direct_absorption_percent": 19.8}, "ground_state": {"method": "r²SCAN+U", "program": "dft", "energy_above_hull_meV_per_atom": 36, "magnetic_order": "ferromagnetic", "kind_of_order_is_decided_in_this_method": false}, "notes_on_the_results": {"notes": ["Every transition is moved up by 1.40 eV, which makes the least direct gap 2.13 eV, as in HSE06. The band gap in HSE06 is 2.10 eV, and without phonons nothing is absorbed between the two. The calculated cell is nearly 2 copies of a smaller one, whose bands it folds together, so the least direct gap here may be an indirect gap of that smaller cell.", "The transition across r²SCAN+U's least direct gap, at the zone-boundary point k = (0, 1, 0) in this cell's folded zone, is weak: its Kane energy 2|p|²/m is 0.01 eV, as a mean over polarisations. No transition at that point up to 3.0 eV higher has a mean Kane energy of 1 eV.", "Up to 9 eV, the mean ε₂, smoothed by 0.1 eV, has peaks of 1.6 at 2.9 eV, 3.9 at 6.1 eV and 4.0 at 7.7 eV.", "The mean index doesn't rise from 656 nm to 486, where it is 2.32 and 2.28, so it has no Abbe number.", "Sunlight (AM1.5G) offers 12.5 mA/cm² above the band gap of 2.10 eV, of which a film 500 nm thick on a mirror, with no reflection at its front, absorbs 11.9. With only the radiative loss of a perfect absorber with that gap, a film's efficiency would be 19.8%. That is as uncertain as the absorption near the edge.", "The shift exceeds the gap that it corrects, so the strength of the absorption near the edge is uncertain. Where that absorption is strong, the index is uncertain too, even at long wavelengths. In a magnet one shift for all transitions is crude, and those within an ion's own shell, which colour many such crystals, are missing.", "The remaining notes are on the crystal's structure and ground state.", "The magnetic order is undecided, since the lowest states are too close to rank with confidence."]}, "run_times": {"this_property": ["HSE06 single point with band energies (44 atoms, 16 k-points, bands at 5 k-points, spin-polarised): 3.5 min on 32 vCPUs (AMD EPYC).", "r²SCAN+U single point with independent-particle optics (44 atoms, 100 k-points, 50-point k-mesh for the optics, 415 bands, k·p interpolation between the k-points, spin-polarised): 7.1 min on 16 vCPUs (Intel Xeon).", "r²SCAN+U single point with independent-particle optics (44 atoms, 100 k-points, 1 k-point for the optics, 154 empty bands, spin-polarised): 24 min on 16 vCPUs (Intel Xeon).", "Together these used 10 vCPU-hours."]}}